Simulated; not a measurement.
{"formula": "Pr2Co2Al", "space_group": "C2/c", "property": "altermagnetism and spin splitting", "method": {"name": "r²SCAN", "program": "our DFT code", "known_error": "Its classing of a given order agreed with a second analysis for all 137 antiferromagnets in our tests, so it is as sure as the calculated order and structure."}, "notes": ["The class leaves out the moments of the 4f electrons that are held in the core, and so holds only while those have no order of their own.", "The remaining notes are on the crystal's structure and ground state.", "A real form can lie above another if it is made at high pressure or temperature. DFT can also misrank two forms, as r²SCAN puts rutile above anatase, and hcp Co above bcc.", "Pr is calculated as trivalent, with its 4f electrons held in the core, so their moment and levels are left out. Its PAW file is pslibrary's, regenerated with an added f projector that was set by agreement with VASP.", "r²SCAN puts the magnetic metals Cr, Fe and Co too low in energy beside many of their compounds, so one that has been made can seem unstable, most of all where that element is among its competing phases.", "r²SCAN can give a metal moments that are too large, or that the real one lacks, and can choose the wrong order."], "structure": {"cell": {"a": 9.459, "b": 5.789, "c": 7.761, "beta": 103}, "sites": [["Pr", "8f", 0.1469, 0.1398, 0.1472], ["Co", "8f", 0.1478, 0.355, 0.5059], ["Al", "4e", 0, 0.6162, 0.25]], "relaxed_in": "r²SCAN", "starting_structure": "a measured one from the Crystallography Open Database"}, "values": {"is_altermagnet_without_4f_moments": false, "largest_spin_moment_within_a_sphere_without_4f_moments_μB": 1.25, "best_other_order_less_best_altermagnet_meV_per_magnetic_atom": -9.1}, "ground_state": {"method": "r²SCAN", "program": "our DFT code", "energy_above_hull_meV_per_atom": 105, "magnetic_order_without_4f_moments": "antiferromagnetic"}, "notes_on_the_results": {"notes": ["In the calculated order, spins are parallel out to 2.30 Å, and opposed in all of the Co–Co pairs at 3.24 Å and in all at 4.23 Å. The real crystal's pattern can be another.", "It isn't an altermagnet, since a translation takes one spin's atoms to the other's, which makes the two spins' bands the same at every k-point. Of the orders that were searched, the best altermagnet lies 9.1 meV per Co higher. That compares the best order of each sort on the structure and k-points of the search's rougher runs, and so leaves out what each gains by relaxing.", "The remaining notes are on the crystal's structure and ground state.", "Another structure of this formula, a measured one (COD 8104101) in space group Immm, lies 6 meV per atom below the crystal."]}}